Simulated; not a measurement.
{"formula": "In3GaSb4", "space_group": "P-43m", "property": "surface energy and band edges", "of": {"face": "(1 1 0)", "terminations": ["Sb, with 2 In at 0.08 Å beneath it as cut", "InGaSb2, with Sb at 2.19 Å beneath it as cut"]}, "method": {"name": "r²SCAN+rVV10 on a slab, with HSE06 for the band edges that are marked so", "program": "dft", "known_error": "In our tests on ten faces, ionisation energies were on average 0.4 eV off in HSE06 and 0.8 in r²SCAN, and up to 1.1 and 1.7 too low (MgO), and seven faces' affinities 0.3 and 0.4 eV off on average, and up to 0.9 and 1.2; the surface energy is untested."}, "notes": ["The cut breaks 5.2 In–Sb (2.81 Å) and 1.7 Ga–Sb (2.68 Å) bonds per nm², for the two new faces together.", "The slab's two sides differ, so its energy and stress are their means, and any pair of numbers is in the order of the terminations.", "The slab is bare and stoichiometric. A learned potential (PET-OMat) chose its cut and starting positions, from which r²SCAN+rVV10 relaxed it, with its middle held. A reconstruction may have been missed.", "The remaining notes are on the crystal's structure and ground state.", "With spin–orbit coupling a gap in r²SCAN+rVV10 is usually too narrow, so it needn't be nearer the real one than the gap without."], "caution": "Some of these results are doubtful; see the notes after them.", "structure": {"cell": {"a": 6.418}, "sites": [["In", "3c", 0, 0.5, 0.5], ["Ga", "1a", 0, 0, 0], ["Sb", "4e", 0.2409, 0.2409, 0.2409]], "relaxed_in": "r²SCAN+rVV10", "starting_structure": "an ordered model of a disordered alloy, made by putting other elements into a structure from the Materials Project or the Crystallography Open Database and relaxing it with the learned potential PET-OMat", "slab": {"atoms": 40, "thickness_A": 22.7, "surface_cell": {"a": 6.42, "b": 9.08, "gamma": 90.0}}}, "values": {"mean_surface_energy_J_per_m2": 0.57, "ionisation_energy_eV": [4.66, 4.73], "electron_affinity_eV": [4.54, 4.62], "ionisation_energy_hse06_eV": [4.78, 4.85], "electron_affinity_hse06_eV": [4.37, 4.45], "mean_tensile_surface_stress_averaged_over_directions_N_per_m": 0.5, "outer_atoms_move_out_from_slab_middle_A": [{"Sb": 0.27}, {"In": -0.5, "Ga": -0.58, "Sb": 0.32}]}, "ground_state": {"method": "r²SCAN+rVV10", "program": "dft", "energy_above_hull_meV_per_atom": 12, "magnetic_order": "none"}, "notes_on_the_results": {"notes": ["The values leave out spin–orbit coupling, which takes the crystal's gap from 0.11 to 0.00 eV, and can move both band edges. If it inverts the bands, the real face may have states that cross the gap.", "The remaining notes are on the crystal's structure and ground state.", "Another structure of this formula, one from Alexandria in space group I-42m, lies 7 meV per atom below the crystal.", "In r²SCAN+rVV10, a gap as narrow as this crystal's is often half the real one, or less."]}, "run_times": {"this_property": ["The learned potential PET-OMat, first guess at the structure, which DFT may not use (8 atoms): 9 s on 4 vCPUs (Intel Xeon).", "The learned potential PET-OMat, screening and relaxations of candidate slabs, 3 runs (at most 128 atoms): from 61 s (1 face) to 3.0 min (9 faces) on 16 vCPUs, summing to 5.1 min.", "r²SCAN+rVV10 single point, 18 runs: from 18 s (24 atoms, 25 k-points, cell with vacuum) to 8.3 min (96 atoms, 20 k-points, cell with vacuum) on 16 vCPUs, summing to 38 min.", "r²SCAN+rVV10 single point, 8 runs: from 13 s (8 atoms, 150 k-points) to 2.4 min (8 atoms, 828 k-points) on 4 vCPUs, summing to 5.2 min.", "r²SCAN+rVV10 relaxation in a fixed cell, 11 runs (cell with vacuum): from 14 s (16 atoms, 16 k-points, 4 steps) to 8.0 min (96 atoms, 9 k-points, 7 steps) on 16 vCPUs (AMD EPYC), summing to 26 min.", "r²SCAN+rVV10 single point with band energies, 5 runs (cell with vacuum): from 25 s (24 atoms, 25 k-points, bands at 11 k-points) to 12 min (96 atoms, 20 k-points, bands at 14 k-points) on 16 vCPUs (AMD EPYC), summing to 22 min.", "r²SCAN+rVV10 single point with band energies, 2 runs (8 atoms, bands at 1 k-point): 8 s (54 k-points) and 9 s (5×5×5 k-mesh) on 4 vCPUs (AMD EPYC).", "HSE06 single point with band energies, 2 runs (8 atoms, 54 k-points): 28 s (bands at 1 k-point) and 35 s (bands at 2 k-points) on 16 vCPUs (AMD EPYC).", "HSE06 single point, 3 runs (cell with vacuum): from 2.1 min (16 atoms, 9 k-points) to 33 min (32 atoms, 6 k-points) on 16 vCPUs (AMD EPYC), summing to 40 min.", "HSE06 single point, 2 runs (64 atoms, 4 k-points, cell with vacuum): 83 min to 3.3 h each on 32 vCPUs.", "Together these used 186 vCPU-hours.", "These runs were for 5 cuts of its faces together."]}}